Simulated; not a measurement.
{"material": "amorphous Ge₆₁Pb₃₉ oxide", "family": "optical oxide films and glasses", "design": {"base": "Ge", "second": "Pb", "second_percent": 39, "third": null, "third_percent": 0, "fourth": null, "fourth_percent": 0}, "nominal_atomic_percent": {"Ge": 23.37, "O": 61.69, "Pb": 14.94}, "method": "One cell of this glass, which learned potentials quenched from the melt and DFT then relaxed. One cell's values scatter about the glass's. Springs kept the hot anions from pairing. So fast a quench leaves more disorder than a real glass has, and the composition may really crystallise or unmix. VASP then calculated the cells in r²SCAN+rVV10 at one k-point, without spin. A cell counts as relaxed if no force is over 0.15 eV/Å. A learned potential proposes how the ions follow a strain or a field, and directions in which it slides are pinned. That can leave one cell's modulus a fifth too high. The moduli are Voigt's averages, an upper bound. Neighbours are counted within 1.32 times the cation's usual distance to its three nearest anions, and their means are over the cations. The mean bond length averages each kind of bond's median. The formation energy is from the elements' crystals and molecules, whose runs had their own cutoff and k-meshes, with no correction. The electrons' responses are plain r²SCAN's. The spectrum is of independent electrons on a finer mesh, with the empty bands raised by HSE06's shift. Tauc's line is fitted where α is 30,000 to 200,000 per cm, and no gap is given where it ends well below the cells' lowest transitions. The index is at 633 nm, from ε∞ in a finite field, with that spectrum's dispersion.", "check_against_measurements": {"summary": "Against measurements on dense films and bulk glasses of oxides and oxynitrides, this method's mean error, and its root-mean-square error in a change, were: density 1% low and 5% (45 cases); Young's modulus 18% low and 21% (29 cases); index 1% high and 3% (34 cases); dielectric constant κ 3% low and 37% (76 cases); Tauc gap 13% low and 23% (31 cases, and 1 with no value). Over amorphous materials of all sorts, they were 1% high and 2% for 50 bond lengths, and 1% high and 13% for 53 coordination numbers. No formation energy or thermal conductivity was compared.", "properties": {"density": {"bar": "met", "least_change_taken_as_resolved": "12%"}, "Young's modulus": {"bar": "missed, with an error in a change of 21% (23% among films), against a bar of 11% and 64% for predicting no change", "least_change_taken_as_resolved": "26%"}, "refractive index": {"bar": "missed, with an error in a change of 4.1% among films, against a bar of 3.5% and 19% for predicting no change", "least_change_taken_as_resolved": "7%"}, "dielectric constant κ": {"bar": "missed, with an error in a change of 37% (45% among films), against a bar of 15% and 90% for predicting no change", "least_change_taken_as_resolved": "57%"}, "Tauc gap": {"bar": "missed, with an error in a change of 23%, against a bar of 9% and 39% for predicting no change", "least_change_taken_as_resolved": "26%"}, "mean bond length": {"bar": "missed, with an error in a change of 2.7% among films, against a bar of 2% and 22% for predicting no change", "least_change_taken_as_resolved": "4%"}, "mean coordination number": {"bar": "missed, with an error in a change of 13% (15% among films), against a bar of 10% and 69% for predicting no change", "least_change_taken_as_resolved": "17%"}}}, "atoms_in_the_cell": {"Ge": 23, "O": 61, "Pb": 15}, "density_g_per_cm3": 5.856, "youngs_modulus_gpa": 36.494, "mean_coordination": 4.553, "mean_bond_length_angstrom": 2.091, "formation_energy_ev_per_atom": -1.641, "bulk_modulus_gpa": 26.746, "shear_modulus_gpa": 14.338, "failures": [], "structure_from_the_learned_potential": {"cubic_cell_side_angstrom": 11.918, "positions_angstrom": {"Ge": [[11.633, 3.377, 10.021], [2.679, 9.56, 2.536], [6.794, 1.076, 9.627], [8.326, 1.671, 3.762], [3.664, 6.605, 7.221], [11.832, 0.144, 9.537], [1.098, 5.295, 8.056], [10.582, 11.722, 3.07], [9.998, 7.084, 4.97], [5.335, 4.435, 5.504], [5.608, 0.498, 4.622], [3.725, 2.609, 3.594], [5.844, 10.389, 2.051], [9.05, 8.735, 7.57], [8.601, 3.509, 10.661], [11.554, 7.95, 9.424], [8.801, 10.85, 10.707], [7.438, 3.332, 7.721], [9.069, 1.382, 0.845], [6.606, 5.628, 11.635], [1.784, 0.336, 3.874], [2.078, 9.876, 9.24], [4.02, 4.238, 0.821]], "O": [[2.962, 10.614, 7.932], [2.445, 8.99, 4.136], [8.989, 7.476, 3.56], [4.182, 3.092, 5.208], [6.095, 10.952, 3.751], [7.219, 9.309, 2.129], [3.659, 5.935, 1.039], [4.967, 7.475, 7.921], [4.541, 1.09, 3.329], [10.194, 5.379, 4.677], [2.853, 5.417, 8.24], [0.466, 6.406, 9.287], [7.83, 1.685, 2.067], [1.306, 11.158, 10.276], [9.755, 10.16, 6.953], [10.467, 11.05, 10.112], [11.449, 8.012, 5.17], [5.682, 11.443, 0.719], [9.385, 2.984, 4.014], [7.416, 8.74, 8.161], [10.602, 1.0, 1.786], [9.955, 7.835, 8.813], [8.229, 4.937, 11.659], [4.217, 3.927, 2.589], [0.314, 4.237, 11.393], [0.128, 0.307, 7.867], [9.718, 2.811, 0.111], [2.04, 2.076, 3.495], [5.54, 4.226, 11.852], [2.203, 11.299, 2.431], [2.927, 8.818, 10.276], [7.413, 4.046, 9.342], [8.822, 11.65, 0.334], [5.088, 0.933, 9.841], [6.675, 6.607, 1.196], [7.525, 11.386, 9.635], [4.402, 9.317, 2.13], [0.025, 1.647, 10.499], [8.871, 7.503, 6.283], [8.656, 3.907, 6.696], [7.705, 1.925, 10.903], [2.478, 7.724, 6.574], [6.406, 4.94, 4.245], [0.463, 5.453, 6.48], [3.039, 2.911, 0.308], [0.676, 3.665, 8.587], [9.189, 0.167, 4.113], [8.284, 9.234, 11.017], [9.978, 3.579, 9.513], [2.487, 11.781, 5.363], [10.345, 10.066, 2.676], [0.042, 0.191, 4.094], [6.365, 6.741, 10.325], [7.228, 1.621, 8.017], [1.73, 8.782, 1.297], [4.251, 5.815, 5.725], [11.718, 8.251, 11.133], [0.579, 9.163, 8.516], [5.892, 4.003, 7.103], [5.058, 0.078, 6.185], [6.909, 1.671, 4.771]], "Pb": [[3.875, 9.588, 5.969], [10.692, 3.533, 5.958], [3.287, 0.936, 7.291], [3.931, 0.541, 11.675], [0.727, 2.636, 0.895], [8.663, 7.951, 1.03], [11.908, 10.369, 6.397], [0.035, 10.092, 0.479], [1.362, 6.794, 4.766], [6.988, 6.396, 8.08], [5.056, 6.693, 2.766], [6.069, 9.069, 9.949], [2.013, 7.078, 11.491], [8.504, 4.922, 3.145], [8.346, 9.635, 4.183]]}}, "structure_relaxed_by_dft": {"cubic_cell_side_angstrom": 11.773, "positions_angstrom": {"Ge": [[11.443, 3.517, 9.861], [2.928, 9.267, 2.312], [6.908, 0.874, 9.482], [8.455, 1.354, 3.647], [3.51, 6.776, 7.287], [11.571, 0.321, 9.365], [0.959, 5.315, 7.809], [10.482, 11.212, 2.621], [9.866, 6.997, 5.111], [5.035, 4.276, 5.615], [5.533, 0.635, 4.432], [3.361, 2.713, 3.648], [5.888, 10.25, 1.876], [8.906, 8.557, 7.55], [8.453, 3.515, 10.522], [11.54, 8.021, 9.286], [8.837, 10.505, 10.729], [7.274, 3.163, 7.582], [8.909, 1.349, 0.704], [6.457, 5.557, 11.763], [1.806, 0.027, 3.697], [2.27, 10.05, 9.098], [3.828, 4.18, 0.831]], "O": [[3.254, 10.666, 7.821], [2.709, 8.766, 3.932], [8.646, 7.674, 4.024], [3.546, 3.314, 5.287], [5.519, 10.893, 3.522], [7.348, 9.404, 2.281], [3.672, 5.94, 0.881], [4.645, 7.65, 8.245], [4.679, 1.638, 3.271], [10.008, 5.325, 4.585], [2.631, 5.618, 8.295], [11.669, 6.366, 8.763], [7.784, 1.68, 2.047], [1.429, 11.48, 9.783], [9.322, 9.787, 6.385], [10.512, 11.002, 10.338], [11.348, 7.93, 5.087], [5.671, 11.252, 0.499], [9.503, 2.667, 4.008], [7.279, 8.466, 8.154], [10.488, 0.901, 1.635], [9.998, 8.722, 8.909], [8.088, 4.942, 11.498], [3.467, 4.105, 2.617], [0.288, 4.416, 11.197], [11.268, 0.366, 7.698], [9.604, 2.854, 0.119], [1.871, 1.798, 3.411], [5.508, 4.058, 0.283], [2.535, 11.042, 2.242], [3.059, 9.39, 10.49], [7.178, 3.868, 9.218], [8.558, 11.432, 0.413], [5.164, 0.818, 9.534], [6.637, 6.435, 1.506], [7.65, 11.046, 9.519], [4.601, 8.981, 1.771], [11.708, 1.8, 10.353], [9.162, 6.987, 6.759], [8.269, 3.929, 6.428], [7.696, 1.817, 10.807], [2.42, 7.742, 6.35], [6.003, 4.569, 4.214], [0.603, 5.281, 6.14], [2.885, 2.874, 0.205], [0.613, 3.687, 8.392], [9.114, 11.451, 3.75], [8.267, 8.925, 11.126], [9.777, 3.675, 9.331], [2.41, 11.399, 5.248], [10.536, 9.677, 1.84], [0.084, 11.385, 3.738], [6.01, 6.609, 10.439], [7.492, 1.452, 7.927], [1.886, 8.399, 1.229], [4.533, 5.89, 6.109], [0.074, 8.132, 10.983], [0.935, 9.065, 8.41], [5.576, 3.351, 7.015], [4.976, 0.266, 6.013], [7.118, 1.298, 4.758]], "Pb": [[3.92, 9.668, 5.786], [10.454, 3.503, 6.008], [3.648, 1.188, 7.509], [3.861, 0.504, 11.445], [0.519, 2.82, 0.937], [8.836, 7.925, 1.402], [11.633, 10.284, 6.25], [0.518, 10.054, 0.294], [1.381, 6.76, 4.516], [6.566, 6.269, 8.182], [4.874, 6.53, 2.865], [5.927, 8.987, 10.053], [2.392, 7.133, 11.112], [8.215, 4.583, 3.321], [7.644, 9.567, 4.688]]}}, "run_times": ["melt and quench on the learned potential PET-MAD-S 1.6 (with VASP's single points, to correct its pressure), 6 runs (99 to 102 atoms): 8,213 to 15,341 s each on 4 vCPUs (AMD EPYC).", "r²SCAN+rVV10 relaxation in VASP, 6 runs (99 to 102 atoms): 1,054 to 6,602 s each on 16 vCPUs (AMD EPYC).", "r²SCAN response to a field in VASP, 3 runs (99 to 102 atoms): 3,054 to 3,288 s each on 16 vCPUs (AMD EPYC).", "r²SCAN+rVV10 force constants in VASP, 3 runs (99 to 102 atoms): 1,494 to 2,337 s each on 16 vCPUs (AMD EPYC).", "r²SCAN+rVV10 elastic constants in VASP, 6 runs (99 to 102 atoms): 2,008 to 4,043 s each on 16 vCPUs (AMD EPYC).", "HSE06 levels in VASP, 4 runs (99 to 102 atoms): 319 to 540 s each on 16 vCPUs (AMD EPYC, Intel Xeon).", "r²SCAN optical spectrum in VASP, 4 runs (99 to 102 atoms): 1,339 to 1,653 s each on 16 vCPUs (AMD EPYC).", "r²SCAN response to a field in VASP, with no result: 14,567 s on 16 vCPUs (AMD EPYC).", "r²SCAN response to a field in VASP (again, by damped steps, as the Born charges had missed their sum rule), 2 runs (99 to 102 atoms): 4,805 to 4,829 s each on 16 vCPUs (AMD EPYC)."]}